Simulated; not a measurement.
{"formula": "C", "space_group": "Fd-3m", "property": "point defect", "of": {"defect": "Se on C's site"}, "method": {"name": "r²SCAN supercell at one k-point, searched from several starting structures in PBEsol, corrected for its size, and set against HSE06's band edges, with the energies of the states that are stable or nearly so from a larger supercell of 280 atoms", "program": "VASP 6.6.1, with our DFT code for the band edges and the permittivity, and pydefect 0.10.1 for the correction", "known_error": "This sort of defect wasn't checked systematically, but donors' levels deeper than 0.1 eV were 0.4 eV from measured ones on average, and anion vacancies' 0.6 eV; formation energies were 0.5 eV off for Schottky and Frenkel pairs, nearly all in halides, and a like calculation of neutral oxygen vacancies was 0.8 eV off; those tests had no larger supercell."}, "notes": ["The remaining notes are on the crystal's structure and ground state.", "A real form can lie above another if it is made at high pressure or temperature. DFT can also misrank two forms, as r²SCAN puts rutile above anatase, and hcp Co above bcc.", "The gap in r²SCAN is typically 20 to 30% too narrow, by our tests."], "caution": "Some of these results are doubtful; see the notes after them.", "values": {"host_band_gap_eV": 5.3, "stable_charges": [2, 1, 0, -1], "transition_levels": [{"charges": "+2/+1", "above_valence_band_eV": 2.85, "below_conduction_band_eV": 2.45}, {"charges": "+1/0", "above_valence_band_eV": 3.92, "below_conduction_band_eV": 1.38}, {"charges": "0/-1", "above_valence_band_eV": 4.99, "below_conduction_band_eV": 0.31}], "formation_energy_with_fermi_level_at_valence_band_top_eV": {"+2": 8.0, "+1": 10.85, "0": 14.77, "-1": 19.76}, "formation_energy_with_fermi_level_in_mid_gap_eV": 13.3, "growth_for_these_energies": {"favours_the_defect": "most", "chemical_potentials_from_elements_at_0_K_eV": {"Se": 0.0, "C": 0.0}, "in_equilibrium_with": ["the phases into which the crystal would decompose, in its place", "elemental C", "elemental Se"]}, "unpaired_electrons": {"+2": 0, "+1": 1, "0": 0, "-1": 1}, "capture_of_a_carrier": {"charge_before": 1, "captures": "hole", "zero_phonon_line_eV": 2.85, "relaxation_energy_eV": 0.65, "mean_phonon_energy_meV": 93, "huang_rhys_factor": 6.9, "classical_barrier_to_nonradiative_capture_eV": 1.89, "emission_peak_if_radiative_eV": 2.21, "emission_width_at_300_K_eV": 0.59}}, "structure": {"origin_choice": 2, "cell": {"a": 3.56}, "sites": [["C", "8a", 0.125, 0.125, 0.125]], "relaxed_in": "r²SCAN", "starting_structure": "a measured one from the Crystallography Open Database"}, "ground_state": {"method": "r²SCAN", "program": "our DFT code", "energy_above_hull_meV_per_atom": 113, "magnetic_order": "none"}, "notes_on_the_results": {"notes": ["Charges from +2 to −2 were calculated, in a supercell of 128 atoms whose images lie 10.1 Å apart. There, at one mean-value k-point, away from Γ, VASP relaxed 16 defect structures with PBEsol, and then, with r²SCAN, the best at each charge that the defect held. A relaxation stops, often at its first step in the second functional, once it is predicted to gain under 4 meV more in the first or 8 meV in the second, and that gain is counted. One that runs out of steps may have up to 50 meV left. The size correction (after Kumagai and Oba) uses a static permittivity of 5.8.", "Aligned by the mean electrostatic potential, HSE06's valence-band top lies 0.60 eV below r²SCAN's, and its conduction-band bottom 0.38 eV above r²SCAN's, whose gap is 4.32 eV with the supercell's settings. Unless it is said below, a deep level stays put while those edges move, so its depth changes by that edge's shift.", "With r²SCAN, VASP also relaxed the states that are stable or nearly so in a larger supercell, of 280 atoms whose images lie 12.8 Å apart, and corrected them likewise. That changed their energies by −0.13 eV at +2, −0.12 eV at +1, −0.05 eV at 0 and −0.23 eV at −1. The results include those changes, while the structures, the relaxation that follows a capture and any other state's energy are the first cell's. Counting from the valence-band top, the first cell alone gave (+2/+1) at 2.84 eV; (+1/0) at 3.85 eV; (0/−1) at 5.17 eV. A still larger cell might move (0/−1) and the formation energy by up to as much again, either way.", "At a charge of +2, it has 4 C at 1.77 Å, where C had 4 C at 1.54 Å. At a charge of +1, with one unpaired electron and 75% of the atoms' spin on one Se and two C, it has 4 C at 1.77 to 1.81 Å, where C had 4 C at 1.54 Å. At a charge of 0, it has 4 C at 1.79 to 1.84 Å, where C had 4 C at 1.54 Å. At a charge of −1, with one unpaired electron and 47% of the atoms' spin on one Se and one C, it has 4 C at 1.82 to 1.88 Å, where C had 4 C at 1.54 Å, and lies 0.3 Å off the site.", "These energies put the crystal 113 meV per atom above its competing phases of other formulas, so it is taken as level with them, which narrows the chemical potentials' range or fixes them.", "At a charge of +1 the defect can capture a hole from the valence-band top, which frees 2.85 eV. The atoms then move, by 1.3 amu^½ Å in mass-weighted distance, and give 0.65 eV to phonons, so the emission peaks at 2.21 eV. By the forces that set off that motion, the phonons' mean energy is 93 meV, and so the Huang–Rhys factor is 6.9. That makes the band 0.58 eV wide at half its height in the cold, and 0.59 eV at 300 K. The two states' parabolas cross 1.9 eV up, which is the classical barrier to capture without light. Any error in HSE06's gap passes into these energies. Stiff modes rule the phonons' mean energy, so the Huang–Rhys factor is a lower bound. In our tests in GaN, this method's emission peaks were 0.15 to 0.9 eV too low.", "With the Fermi level at the valence-band top, the formation energy is 26.08 eV at a charge of −2. By these runs that charge is never stable, and in a larger cell the defect may not keep it.", "No growth is in equilibrium with so unstable a crystal. Its own atoms' chemical potentials are on average 0.11 eV higher than those that are used, and one element's may be many times that, which would shift the formation energies, but not the levels. The supercell's shape and volume were held, and the strain around this Se reaches its images, so the formation energies may be too high or too low.", "The size correction reaches 1.9 eV in the first supercell, so the energy at a charge of +2 is less sure. The level (0/−1) lies inside r²SCAN's own conduction band, and would leave the gap if it moved with that edge to HSE06's. Only the nearest neighbours are listed, so longer bonds may be left out. HSE06 often makes so wide a gap too narrow, by a few tenths of an eV or, in the widest, by over 2 eV, so levels may lie further from one edge or both than is given, and one just inside the true gap may be missed. The edges' error also passes into the formation energies of charged states, and of those with a shallow or localised carrier.", "The functionals r²SCAN and HSE06 agree that this defect can turn positive (a donor level) or negative (an acceptor level), and that it is stable at a charge of +2, +1, 0 and −1. A level counts here however deep it is, and needn't dope the crystal. Of the levels that can be compared, (0/−1) differs most: r²SCAN and HSE06 put it 94% and 97% of the way up their gaps, and differ by 3% of the gap. These results aren't independent: the hybrid starts from r²SCAN's structures and spins and tries no other charge, and r²SCAN takes HSE06's band edges. The defect wasn't calculated in DD-RSH-CAM.", "Across a series of dopants on C's site in this crystal, r²SCAN, HSE06 and DD-RSH-CAM agree on the trend of the levels that all three give as values. Among 16 dopants, 226 pairs of those levels have the same charges and lie at least 5% of the gap apart in some functional, and all three put 226 of these pairs in the same order. That leaves out any level that one of them doesn't settle, on which they may agree less. On whether a dopant can turn positive, negative, both or neither anywhere in the gap, they agree for 14 of the 15 whose stable charges all three give.", "The remaining notes are on the crystal's structure and ground state.", "Another structure of this formula, a measured one (COD 1200018) in space group R-3m, whose strongest bonds, judged by their lengths, form layers, lies 113 meV per atom below the crystal."]}, "run_times": {"this_property": ["Our DFT code, r²SCAN single point (2 atoms, 9×9×9 k-mesh): 3 s on 4 vCPUs (AMD EPYC).", "Our DFT code, HSE06 single point with band energies (2 atoms, 432 k-points, bands at 2 k-points): 3 s on 16 vCPUs (Intel Xeon).", "Our DFT code, r²SCAN single point with band energies (2 atoms, 12×12×12 k-mesh, bands at 4 k-points): 2 s on 4 vCPUs (AMD EPYC).", "Our DFT code, r²SCAN DFPT Γ-point phonons, permittivity and Born charges with their ground state (2 atoms, 9×9×9 k-mesh, further k-points of its own for the field's response): 4 s on 4 vCPUs (AMD EPYC).", "pydefect, finite-size charge corrections, 21 runs: 2 to 3 s each on 4 vCPUs (AMD EPYC), summing to 43 s.", "Its runs, timed or not, include those on the perfect crystal, and any on an element, but not those behind its hull of competing phases."]}}